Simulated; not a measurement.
{"formula": "EuAmV2O8", "space_group": "I-4m2", "property": "electric field gradients and quadrupole couplings", "method": {"name": "r²SCAN", "program": "dft", "known_error": "In our tests on 74 crystals, none a known magnet or with a U, 83 quadrupole couplings lay typically 10% from the measured ones, but small ones can be far off, and in four salts with nearly degenerate d orbitals Fe's Mössbauer splittings were mostly 1.6 to 3 times too large."}, "notes": ["The gradients are for atoms at rest. Vzz is the tensor's principal value of largest size. A coupling is the size of eQVzz/h, for the isotope's tabulated quadrupole moment Q (Stone, IAEA, INDC(NDS)-0833, 2021). A site's number counts its element's sites in the structure's order.", "Spin–orbit coupling is left out, which can move the gradients at and beside Eu and Am. In our tests it moved some heavy elements' by next to nothing, and Bi's in Bi₂Se₃ by over half.", "The gradients are those of the magnetic state, whose order, uneven filling of the orbitals or slight distortion can give a site a gradient or an asymmetry that the structure's symmetry forbids. Where it makes a site's atoms differ, the largest is given. An NQR line leaves out the hyperfine field of that order, which would split it.", "The remaining notes are on the crystal's structure and ground state.", "Nearly all the compounds of Am from which the hull is built are copies of like elements' compounds, so a missing competing phase is likelier than usual.", "r²SCAN can make the volume of a compound of divalent Eu 5% too small. It also binds trivalent Eu too weakly, by about 0.6 eV for each Eu atom beyond its usual error, in our test against measurement.", "A partly filled 5f shell has several states in r²SCAN, and a calculation can end in one that is up to 0.1 eV per atom above the lowest, with another gap and another ranking of the magnetic orders. In our tests against measurement, r²SCAN bound trivalent americium too weakly, by about 0.8 eV for each Am atom, and tetravalent by 0.4. So it can make americium divalent where it really isn't.", "The ground state's moments on americium are the spins alone, without the orbital moments that spin–orbit coupling brings. In trivalent americium, the usual kind, the orbital moment cancels the spin, so americium may really have no moment.", "r²SCAN can give a metal moments that are too large, or that the real one lacks, and can choose the wrong order."], "caution": "Some of these results are doubtful; see the notes after them.", "values": {"sites": {"Eu": {"Vzz_1e21_V_per_m2": null}, "Am": {"Vzz_1e21_V_per_m2": null}, "V1": {"Vzz_1e21_V_per_m2": -3.73, "asymmetry": 0.22, "Vzz_axis": "along c", "isotope": "51V", "quadrupole_coupling_size_MHz": 4.69, "highest_NQR_line_MHz": 1.0}, "V2": {"Vzz_1e21_V_per_m2": -4.61, "asymmetry": 0.19, "Vzz_axis": "along c", "isotope": "51V", "quadrupole_coupling_size_MHz": 5.8, "highest_NQR_line_MHz": 1.24}, "O1": {"Vzz_1e21_V_per_m2": 2.39, "asymmetry": 0.47, "isotope": "17O", "quadrupole_coupling_size_MHz": 1.48, "highest_NQR_line_MHz": 0.427}, "O2": {"Vzz_1e21_V_per_m2": 1.83, "asymmetry": 0.79, "isotope": "17O", "quadrupole_coupling_size_MHz": 1.13, "highest_NQR_line_MHz": 0.309}}}, "structure": {"cell": {"a": 7.28, "c": 6.392}, "sites": [["Eu", "2a", 0, 0, 0], ["Am", "2c", 0, 0.5, 0.25], ["V", "2b", 0, 0, 0.5], ["V", "2d", 0, 0.5, 0.75], ["O", "8i", 0.1822, 0, 0.6692], ["O", "8i", 0.32, 0, 0.0784]], "relaxed_in": "r²SCAN", "starting_structure": "a guess, made by putting other elements into another crystal's structure, with its cell estimated from like compounds, by learned potentials and a fit to DFT's volumes"}, "ground_state": {"method": "r²SCAN", "program": "dft", "energy_above_hull_meV_per_atom": 0, "magnetic_order": "ferromagnetic", "kind_of_order_is_decided_in_this_method": false}, "notes_on_the_results": {"notes": ["In 10²¹ V/m², Vzz comes out as +5.69 (asymmetry 0.71) at Eu. That isn't given as a value, since the f shell isn't half full, and this calculation can't be relied on for which of its orbitals are filled.", "In 10²¹ V/m², Vzz comes out as +11.6 (asymmetry 0.38) at Am. That isn't given as a value, since the f shell may be partly filled, and this calculation can't be relied on for which of its orbitals are filled.", "At V1, a coarser mesh of k-points changes the gradient by 6%.", "By Löwdin's projections, V1's d orbitals hold 3.27 electrons, and dxy + dx²−y² − (dxz + dyz)/2 − dz² is −0.02, with z along the axis of Vzz; V2's d orbitals hold 3.27 electrons, and dxy + dx²−y² − (dxz + dyz)/2 − dz² is −0.02, with z along the axis of Vzz. These counts move charge from anions to cations, so they compare only between sites with like neighbours, and to about 0.03 electron. A positive imbalance makes Vzz more positive, but uneven p orbitals, which aren't counted, often outweigh it.", "At O1 and O2, a coarser mesh of k-points may change the gradient by up to a quarter, or by 0.04 × 10²¹ V/m² where it is small.", "The remaining notes are on the crystal's structure and ground state.", "Its Eu has a moment of about 6 μB, which marks it as trivalent, or nearly so. The real trivalent ion has no moment in its ground state, since its orbital moment, which is left out here, cancels its spin. r²SCAN also puts its one empty majority-spin 4f level at or just above the Fermi level, which closes any real gap or makes it far too narrow.", "The magnetic order is undecided, since the lowest states are too close to rank with confidence.", "A distortion to a lower symmetry strains the crystal by up to 0.9% and shifts atoms by up to 0.02 Å, which is averaged out in the structure that is given.", "The ground state's Fermi level lies less than 0.1 eV below a gap of about 0.4 eV, with 1 hole between them for every 12 atoms. r²SCAN puts europium's filled 4f states too high, which often closes a gap, and then makes its magnetic order unreliable. In that functional the crystal's electrons nearly fill whole bands, so the real one may well be a semiconductor. r²SCAN puts the filled 5f levels of americium too high and the empty ones too low, which can close a gap, and then makes its magnetic order unreliable."]}, "run_times": {"this_property": ["r²SCAN single point with electric field gradients, 2 runs (24 atoms, spin-polarised): 9.9 min (256 k-points) and 14 min (576 k-points) on 16 vCPUs (Intel Xeon).", "r²SCAN single point (24 atoms, 256 k-points, spin-polarised): 13 min on 16 vCPUs (Intel Xeon).", "Together these used 9.7 vCPU-hours."]}}